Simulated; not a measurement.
{"formula": "Ca2NpVO6", "space_group": "P2_1/c", "property": "refractive index and optical absorption", "method": {"name": "r²SCAN by independent particles, moved to HSE06's gap, without excitons, local fields, phonons or spin–orbit coupling", "program": "dft", "known_error": "We have no test on magnets, and in our tests on 54 other crystals with direct gaps over 1.2 eV, it missed the refractive index measured below the gap by 3% on average."}, "notes": ["Spin–orbit coupling, which is left out, splits a partly filled f shell, and may change the gap and this spectrum markedly.", "HSE06 can hold up moments and open a false gap in a compound that is really a metal, as many with one d electron or a mixed valence are.", "The onsets share the error of HSE06's gap. We have no test on such magnets, and in our tests on four magnetic dioxides of actinides HSE06 missed the measured gap by 0.3 eV on average.", "Coordinates of k are in the reciprocal axes of the conventional cell.", "The remaining notes are on the crystal's structure and ground state.", "A partly filled 5f shell has several states in r²SCAN, and a calculation can end in one that is up to 0.1 eV per atom above the lowest, with another gap and another ranking of the magnetic orders.", "The ground state's moments on neptunium are the spins alone, without the orbital moments that spin–orbit coupling brings. The real moments on neptunium, and their order, may be quite different, or they may vanish.", "r²SCAN puts the filled 5f levels of neptunium too high and the empty ones too low, so the real gap may be much wider than r²SCAN's, as it was by 1.5 to 2 eV in our tests of three dioxides.", "r²SCAN can choose the wrong magnetic order, or give one to a crystal that really has none."], "caution": "Some of these results are doubtful; see the notes after them.", "values": {"refractive_index_at_long_wavelengths": 2.42, "electronic_permittivity": 5.87, "refractive_index_at_589_nm": 3.08, "refractive_index_at_589_nm_by_polarisation": {"along c": 3.03, "along b": 3.06, "perpendicular to the bc plane": 3.16}, "birefringence_at_long_wavelengths": 0.042, "birefringence_at_589_nm": 0.127, "abbe_number": null, "onset_of_direct_absorption_at_1_per_μm_eV": 2.15, "onset_above_band_gap_eV": 0.22, "onset_of_direct_absorption_at_10_per_μm_eV": 2.27, "direct_absorption_at_589_nm_per_μm": 0.33, "efficiency_of_an_ideal_solar_cell_0.5_μm_thick_by_direct_absorption_percent": 17.6}, "structure": {"cell": {"a": 5.506, "b": 5.78, "c": 9.624, "beta": 124.58}, "sites": [["Ca", "4e", 0.2619, 0.0562, 0.7472], ["Np", "2a", 0, 0, 0], ["V", "2d", 0.5, 0, 0.5], ["O", "4e", 0.159, 0.0409, 0.2627], ["O", "4e", 0.2594, 0.6879, 0.0514], ["O", "4e", 0.3631, 0.2037, 0.0577]], "relaxed_in": "r²SCAN", "starting_structure": "a calculated one from the Alexandria database"}, "ground_state": {"method": "r²SCAN", "program": "dft", "energy_above_hull_meV_per_atom": 79, "magnetic_order": "ferromagnetic"}, "notes_on_the_results": {"notes": ["Every transition is moved up by 1.71 eV, which makes the least direct gap 2.09 eV, as in HSE06. The band gap in HSE06 is 1.93 eV, and without phonons nothing is absorbed between the two.", "The transition across r²SCAN's least direct gap, at the zone-boundary point k = (0.5, 0, 0), is forbidden or nearly so: its Kane energy 2|p|²/m is under 0.01 eV. No transition at that point up to 3.0 eV higher has a mean Kane energy of 1 eV.", "The polarisations' onsets lie close together: their spread, from where one reaches 1 per μm to where all do, is 0.06 eV.", "Up to 9 eV, the mean ε₂, smoothed by 0.1 eV, has peaks of 9.2 at 2.6 eV and 2.5 at 3.7 eV.", "Light of 589 nm lies above the direct gap, so the index there is the real part of a complex one, which we haven't tested and which can change fast with the wavelength. The mean index rises by 0.6677 from 656 to 486 nm, for an Abbe number of 3.1, which doesn't count, since the crystal absorbs at or near those wavelengths.", "Sunlight (AM1.5G) offers 16.2 mA/cm² above the band gap of 1.93 eV, of which a film 500 nm thick on a mirror, with no reflection at its front, absorbs 11.7 by direct transitions. With only the radiative loss of a perfect absorber with that gap, a film's efficiency would be 17.6%. That is as uncertain as the absorption near the edge.", "The shift exceeds the gap that it corrects, so the strength of the absorption near the edge is uncertain. Where that absorption is strong, the index is uncertain too, even at long wavelengths. In a magnet one shift for all transitions is crude, and those within an ion's own shell, which colour many such crystals, are missing. With Np, spin–orbit coupling could lower the edge by anything from almost nothing to about 1.2 eV, and no value from this spectrum is corrected for that. If p, d or f levels of Np form a band edge, spin–orbit coupling mixes them, which can brighten a weak or forbidden transition, though not one that parity forbids. r²SCAN misplaces the f levels of Np, so the transitions from or to them are unreliable."]}, "run_times": {"this_property": ["HSE06 single point with band energies, 2 runs (20 atoms, 36 k-points, bands at 8 k-points, spin-polarised): 10 to 17 min each on 16 vCPUs (Intel Xeon).", "PBEsol+U single point, 2 runs (20 atoms, 12 k-points, spin-polarised): 8 to 19 s each on 4 vCPUs (AMD EPYC).", "PBEsol+U search for the lowest filling of the orbitals (20 atoms, 12 k-points, spin-polarised, light settings): 57 s on 4 vCPUs (AMD EPYC).", "r²SCAN single point with independent-particle optics, 2 runs (20 atoms, 192 k-points, spin-polarised): 4.4 min (1 k-point for the optics, 78 empty bands) and 36 min (111 empty bands, k·p interpolation between the k-points) on 16 vCPUs (Intel Xeon).", "Together these used 18 vCPU-hours."]}}